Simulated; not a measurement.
{"material": "A free film of polar orthorhombic (Pca2₁) HfO2 with (001) faces, 6 layers of cations thick, in a 1×2 cell, at its crystal's own lattice, with 2 × (OH⁻ added on the polarisation's positive face and H⁺ added on its negative one) in the cell, doped with 1 × (1 Al for Hf and 1 interstitial H) in the cell", "series": ["A free film of HfO2, 6 layers of cations thick, with 4 in each, at its crystal's own lattice, doped with 1 × (1 Al for Hf and 1 interstitial H) in the cell. What changes is the phase and its face.", "A free film of polar orthorhombic (Pca2₁) HfO2 with (001) faces, 6 layers of cations thick, in a 1×2 cell, at its crystal's own lattice, with 2 × (OH⁻ added on the polarisation's positive face and H⁺ added on its negative one) in the cell, doped with 1 × (a dopant's neutral group) in the cell. What changes is the dopant.", "A free film of a compound in the phase polar orthorhombic (Pca2₁) with (001) faces, 6 layers of cations thick, in a 1×2 cell, at its crystal's own lattice, with 2 × (OH⁻ added on the polarisation's positive face and H⁺ added on its negative one) in the cell, doped with 1 × (1 Al for the host's cation and 1 interstitial H) in the cell. What changes is the compound."], "method": "Plane-wave PAW DFT in VASP 6.6.1, with static nuclei and a 600 eV cutoff, on a neutral periodic film of Hf23AlO50H5 with 14 Å of vacuum and a dipole correction. It was cut from the crystal's r²SCAN+rVV10 structure (indexed on a cell of 5.225, 5.015 and 5.038 Å at 90.0°, 90.0° and 90.0°), with a face of 5.015 × 10.449 Å at 90.0°. Energies are on a 2×1 k-mesh that is shifted off Γ. Levels are on a 2×1 one with Γ, which can miss a band's edge, and so are HSE06's energies, as differences from r²SCAN+rVV10's. One-shot HSE06 is HSE06's energy and levels on r²SCAN+rVV10's orbitals, without self-consistency. There is no vibrational energy, substrate or electrode. The cell has 24 cation sites, 4 in each layer, so the dopants aren't dilute. At each depth the learned potential PET-MAD, with an electrostatic term of ours, searched their sites and surroundings, from the undoped film's r²SCAN+rVV10 structure. The dopants stay in the named layers of cations, or for an anion beside them, and anything that only balances their charge may lie about a layer further. The middle is only 2 layers under a face's, so it isn't the bulk. It is both central layers, which dopants may share, so the sign of the vacuum's step there can depend on which the search took. The faces' water and hydroxyls start as in the undoped film. Their protons may move, and their O may be replaced or taken, but they weren't otherwise searched again. A vacancy is the undoped film's site that ends empty, so one at an adsorbed water's or hydroxyl's place means that this has filled the vacancy in the lattice. r²SCAN+rVV10 relaxed the lowest few, with every atom free and steps from PET-MAD, and the other functionals' values are single points on the lowest that keeps the phase, or failing that the lowest. For the solution energy the undoped film takes up 1 cation of corundum and 0.5 H2O and gives off 1 cation of monoclinic HfO2, with molecules as free ones at 0 K. By our own mark, a doped film keeps its phase if the bonds of the half of its cations that lie furthest from the dopants are, as vectors, within 0.16 Å of the undoped film's on average.", "known_errors": ["r²SCAN+rVV10's segregation energies, against 4 estimated from annealed surfaces (Y in ZrO2 and Al2O3, Ca in MgO and Mg in Al2O3): 143% off on average (our mark is 50%), and 3 are too large in size; 4 of 4 have the right sign. This missed our marks. Their trends across dopants, and the solution energies, are unchecked.", "The crystals' ionisation energies in HSE06, one-shot or self-consistent, against 9 from photoemission on oxides and GaN: 7% off on average (our mark is 10%), and 3 are too large in size; the changes between them are 71% off (mark 50%), and 24 of 27 go the right way. This missed our marks.", "A search with twice the effort, from another seed, found a lower form, by over 0.05 eV a cell, in 3 of 35 of the dopants' depths that keep their phase. The largest gain was 1.05 eV a cell, or 70% of their mean solution energy.", "With hydrogen on the faces, the levels depend on which of several nearly tied arrangements is lowest. In 33 of our first 94 watered films with several forms, those within 0.1 eV of each other differed by over 0.5 eV in the vacuum's step, and by up to 1.9 eV, or 30% of an ionisation energy.", "In PBEsol, Quantum ESPRESSO's energies for each area differ from VASP's by 1.1% on average, in 82 of our bare films.", "On average over the 348 of our bare HfO2 films that had both, one-shot HSE06 differs from self-consistent HSE06 by 0.3% in the energy for each area, +0.05 eV (+0.6%) in the ionisation energy and +0.13 eV (+2.5%) in the gap.", "Another code, our DFT code, with its own PAW files, puts the polar, antipolar and tetragonal crystals' r²SCAN+rVV10 energies over the monoclinic's within 2.1 meV per cation of VASP's, and within 3.5%.", "A dopant's own empty level may be further off. One-shot gaps are wider than self-consistent ones by 10% in TiO2, 32% in CeO2, and within 5% of them in our other compounds that had both.", "A doped film often has several nearly tied forms, and which is lowest can change the vacuum's step by 1 eV, or as much as its whole size."], "thickness_at_the_crystal's_density_nm": 1.51, "the_polarisation's_positive_face": "bottom", "segregation_energy_eV_per_Al": {"about": "The film's energy with the dopants there, over that with them in its middle.", "in the top layer": {"r²SCAN+rVV10": -1.627, "r²SCAN": -1.566, "PBEsol": -1.447, "LDA": -1.476, "one-shot HSE06": -1.595, "methods_agree_on_the_sign": "yes"}, "in the bottom layer": {"r²SCAN+rVV10": -1.597, "r²SCAN": -1.534, "PBEsol": -1.39, "LDA": -1.433, "one-shot HSE06": -1.489, "methods_agree_on_the_sign": "yes"}}, "about_the_edges": "Against the vacuum beside each face. The film's own edges are its last filled and first empty levels, wherever in the film they lie.", "the_undoped_film's_own_edges_eV": {"r²SCAN+rVV10": {"top": {"ionisation_energy": 5.83, "electron_affinity": 1.64}, "bottom": {"ionisation_energy": 6.91, "electron_affinity": 2.72}, "gap": 4.19}, "one-shot HSE06": {"top": {"ionisation_energy": 6.58, "electron_affinity": 1.32}, "bottom": {"ionisation_energy": 7.66, "electron_affinity": 2.4}, "gap": 5.26}}, "about_the_sites": "Coordinations are Hoppe's effective ones, with their weighted bond lengths, and charges are Bader's.", "with_the_dopants": {"in the top layer": {"search": "PET-MAD relaxed 1133 starts, of which 0 left the phase, and r²SCAN+rVV10 relaxed 5. Of PET-MAD's starts, 4 came from the forms that like dopants or hosts take. The others ended +0.06, +0.07, +0.09 and +0.10 eV from this one.", "r²SCAN+rVV10_change_in_the_bonds_far_from_them_A": 0.01, "that_change_in_each_layer_from_the_top_A": [0.38, 0.17, 0.05, 0.02, 0.01, 0.0], "solution_energy_eV_per_Al": {"r²SCAN+rVV10": -1.045, "r²SCAN": -0.976, "PBEsol": -0.931, "LDA": -1.065, "one-shot HSE06": -0.907, "methods_agree_on_the_sign": "yes"}, "change_from_the_undoped_film_in_the_top's_vacuum_over_the_bottom's_eV": {"r²SCAN+rVV10": 1.19, "r²SCAN": 1.19, "PBEsol": 1.13, "LDA": 1.13}, "the_film's_own_edges_eV": {"r²SCAN+rVV10": {"top": {"ionisation_energy": 6.78, "electron_affinity": 2.47}, "bottom": {"ionisation_energy": 6.66, "electron_affinity": 2.36}, "gap": 4.31}, "one-shot HSE06": {"top": {"ionisation_energy": 7.57, "electron_affinity": 2.08}, "bottom": {"ionisation_energy": 7.46, "electron_affinity": 1.97}, "gap": 5.49}}, "r²SCAN+rVV10_sites": [{"what": "Al", "depth_under_the_top_layer_A": 0.27, "coordination": 4.7, "bond_A": 1.864, "bader_charge_e": 2.5}, {"what": "H", "depth_under_the_top_layer_A": -2.15, "distances_to_those_before_A": [3.19]}]}, "in the middle": {"search": "PET-MAD relaxed 776 starts, of which 44 left the phase, and r²SCAN+rVV10 relaxed 3. Of PET-MAD's starts, 7 came from the forms that like dopants or hosts take. The others ended +0.19 and +0.19 eV from this one.", "r²SCAN+rVV10_change_in_the_bonds_far_from_them_A": 0.03, "that_change_in_each_layer_from_the_top_A": [0.01, 0.03, 0.05, 0.23, 0.1, 0.04], "solution_energy_eV_per_Al": {"r²SCAN+rVV10": 0.581, "r²SCAN": 0.59, "PBEsol": 0.516, "LDA": 0.411, "one-shot HSE06": 0.688, "methods_agree_on_the_sign": "yes"}, "change_from_the_undoped_film_in_the_top's_vacuum_over_the_bottom's_eV": {"r²SCAN+rVV10": -0.08, "r²SCAN": -0.08, "PBEsol": -0.08, "LDA": -0.08}, "the_film's_own_edges_eV": {"r²SCAN+rVV10": {"top": {"ionisation_energy": 5.8, "electron_affinity": 1.64}, "bottom": {"ionisation_energy": 6.96, "electron_affinity": 2.81}, "gap": 4.16}, "one-shot HSE06": {"top": {"ionisation_energy": 6.57, "electron_affinity": 1.32}, "bottom": {"ionisation_energy": 7.73, "electron_affinity": 2.48}, "gap": 5.25}}, "r²SCAN+rVV10_sites": [{"what": "Al", "depth_under_the_top_layer_A": 7.22, "coordination": 5.8, "bond_A": 1.931, "bader_charge_e": 2.52}, {"what": "H", "depth_under_the_top_layer_A": 8.46, "distances_to_those_before_A": [2.25]}]}, "in the bottom layer": {"search": "PET-MAD relaxed 865 starts, of which 0 left the phase, and r²SCAN+rVV10 relaxed 2. Of PET-MAD's starts, 2 came from the forms that like dopants or hosts take. The others ended +0.33 eV from this one.", "r²SCAN+rVV10_change_in_the_bonds_far_from_them_A": 0.0, "that_change_in_each_layer_from_the_top_A": [0.0, 0.0, 0.01, 0.02, 0.05, 0.15], "solution_energy_eV_per_Al": {"r²SCAN+rVV10": -1.016, "r²SCAN": -0.944, "PBEsol": -0.873, "LDA": -1.022, "one-shot HSE06": -0.801, "methods_agree_on_the_sign": "yes"}, "change_from_the_undoped_film_in_the_top's_vacuum_over_the_bottom's_eV": {"r²SCAN+rVV10": 0.3, "r²SCAN": 0.3, "PBEsol": 0.28, "LDA": 0.29}, "the_film's_own_edges_eV": {"r²SCAN+rVV10": {"top": {"ionisation_energy": 5.88, "electron_affinity": 1.64}, "bottom": {"ionisation_energy": 6.66, "electron_affinity": 2.42}, "gap": 4.24}, "one-shot HSE06": {"top": {"ionisation_energy": 6.63, "electron_affinity": 1.32}, "bottom": {"ionisation_energy": 7.41, "electron_affinity": 2.09}, "gap": 5.32}}, "r²SCAN+rVV10_sites": [{"what": "Al", "depth_under_the_top_layer_A": 12.1, "coordination": 4.9, "bond_A": 1.866, "bader_charge_e": 2.5}, {"what": "H", "depth_under_the_top_layer_A": 13.55, "distances_to_those_before_A": [2.24]}]}}, "r²SCAN+rVV10_structure_with_the_dopants_in_the_top_layer": {"cell_A": [[5.015, 0.0, 0.0], [0.0, 10.449, 0.0], [0.0, 0.0, 30.4]], "fractional_positions": {"H": "0.4815 0.1199 0.7692; 0.9342 0.8851 0.7648; 0.5064 0.7680 0.7509; 0.6798 0.4501 0.2439; 0.2953 0.1781 0.2308", "O": "0.7765 0.9321 0.7569; 0.4454 0.1200 0.7381; 0.5049 0.3979 0.7362; 0.4042 0.7054 0.7347; 0.9386 0.1746 0.6805; 0.0521 0.4242 0.6778; 0.9318 0.6759 0.6767; 0.0759 0.9158 0.6764; 0.5360 0.8612 0.6606; 0.4615 0.1178 0.6573; 0.4418 0.6140 0.6565; 0.5410 0.3671 0.6548; 0.9260 0.0577 0.5958; 0.0778 0.3079 0.5946; 0.0782 0.8080 0.5946; 0.9166 0.5596 0.5943; 0.5443 0.8768 0.5759; 0.4617 0.1265 0.5750; 0.4558 0.6264 0.5744; 0.5420 0.3759 0.5744; 0.0806 0.4329 0.5139; 0.9211 0.1807 0.5133; 0.0787 0.9311 0.5124; 0.9266 0.6809 0.5117; 0.4562 0.1125 0.4925; 0.5440 0.3637 0.4923; 0.5469 0.8640 0.4917; 0.4597 0.6155 0.4914; 0.0795 0.3077 0.4339; 0.9191 0.0559 0.4311; 0.0921 0.8039 0.4307; 0.9148 0.5558 0.4307; 0.5360 0.3761 0.4108; 0.4516 0.1229 0.4104; 0.4569 0.6254 0.4075; 0.5549 0.8745 0.4070; 0.8891 0.1962 0.3558; 0.0856 0.9323 0.3532; 0.9276 0.6833 0.3516; 0.0738 0.4376 0.3515; 0.4237 0.1224 0.3292; 0.5263 0.3646 0.3288; 0.5428 0.8703 0.3212; 0.4619 0.6167 0.3205; 0.8612 0.0521 0.2864; 0.0483 0.3017 0.2732; 0.1090 0.8174 0.2686; 0.9185 0.5665 0.2661; 0.5279 0.3909 0.2454; 0.4188 0.1175 0.2438", "Hf": "0.2991 0.2699 0.6983; 0.7414 0.0085 0.6971; 0.7032 0.5108 0.6960; 0.7349 0.7292 0.6173; 0.2701 0.9776 0.6173; 0.7375 0.2267 0.6158; 0.2582 0.4790 0.6145; 0.7324 0.0108 0.5335; 0.2711 0.2605 0.5332; 0.2701 0.7623 0.5331; 0.7285 0.5119 0.5330; 0.2626 0.4797 0.4521; 0.7295 0.2249 0.4511; 0.7401 0.7288 0.4503; 0.2675 0.9763 0.4501; 0.2534 0.2617 0.3717; 0.7135 0.5073 0.3688; 0.2913 0.7649 0.3670; 0.7296 0.0191 0.3657; 0.7965 0.7298 0.2929; 0.2258 0.9902 0.2893; 0.2275 0.4634 0.2881; 0.6929 0.2289 0.2864", "Al": "0.2491 0.7557 0.6852"}}, "run_times": ["a crystal's r²SCAN+rVV10 relaxation in VASP, with steps from PET-MAD, 2 runs (10 to 12 atoms): 385 to 430 s each on 8 vCPUs (AMD EPYC).", "a search of the faces with the learned potential PET-MAD, 4 runs (36 to 78 atoms): 380 to 760 s each on 16 vCPUs (AMD EPYC, Intel Xeon).", "a film's r²SCAN+rVV10 relaxation in VASP, with steps from PET-MAD, 14 runs (78 to 79 atoms): 897 to 2,136 s each on 16 vCPUs (AMD EPYC, Intel Xeon).", "a search of the dopants' sites with the learned potential PET-MAD, 16 runs (79 atoms): 220 to 1,015 s each on 32 vCPUs (AMD EPYC, Intel Xeon).", "a search of the dopants' sites with the learned potential PET-MAD, 7 runs (79 atoms): 26 to 119 s each on 8 vCPUs (AMD EPYC, Intel Xeon).", "a film's single points in VASP, in r²SCAN+rVV10, r²SCAN, PBEsol and the LDA, with Bader's charges by critic2, 4 runs (78 to 79 atoms): 1,234 to 1,858 s each on 16 vCPUs (AMD EPYC, Intel Xeon).", "a film's one-shot HSE06 single point in VASP, after one in r²SCAN+rVV10, 4 runs (78 to 79 atoms): 491 to 761 s each on 32 vCPUs (AMD EPYC, Intel Xeon).", "a crystal's single points in VASP, in r²SCAN+rVV10, r²SCAN, PBEsol and the LDA, with Bader's charges by critic2, 2 runs (10 to 24 atoms): 283 to 327 s each on 8 vCPUs (AMD EPYC).", "a crystal's one-shot HSE06 single point in VASP, after one in r²SCAN+rVV10, 3 runs (10 to 24 atoms): 135 to 200 s each on 8 vCPUs (AMD EPYC).", "a crystal's r²SCAN+rVV10 relaxation in VASP, with steps from PET-MAD (12 atoms): 473 s on 16 vCPUs (AMD EPYC).", "a crystal's single points in VASP, in r²SCAN+rVV10, r²SCAN, PBEsol and the LDA, with Bader's charges by critic2 (12 atoms): 176 s on 16 vCPUs (AMD EPYC).", "a molecule's r²SCAN+rVV10 relaxation in VASP, and its single points in the other functionals (3 atoms): 457 s on 16 vCPUs (AMD EPYC)."]}